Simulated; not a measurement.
{"property": "binding energies and charge levels of a defect pair", "host": "wurtzite BeO", "formula": "BeO", "space_group": "P6_3mc", "defect": "Li on a site of Be next to a vacancy of O", "symbol": "Li_Be–v_O", "method": "The defects' values and the gaps are calculated by DFT, and not measured. The main ones are the hybrid HSE06's, with PBE0's and r²SCAN's beside them where those were obtained. The program is the DFT code, a plane-wave PAW code, at 420 eV, with one mean-value k-point in each supercell. In every functional the cell is held at r²SCAN's lattice, and the host's sites and the distances between them are r²SCAN's. At each charge r²SCAN relaxed many starts in the small cell (sites, bonds made or broken, spins and random moves), and the best of those in the main cell. HSE06 then relaxed the best few at the charges that might be stable, with further starts where a carrier might settle on one atom. PBE0, whose gap is wider, relaxed HSE06's lowest states again. Charged cells have Kumagai and Oba's correction (Phys. Rev. B 89, 195205), by our own code, with the static permittivity. Band edges are the perfect crystal's in the same functional, a hybrid's from a coarse mesh plus r²SCAN's change to a fine one, and they aren't shifted to the measured gap. As a check of the size, r²SCAN's lowest structures were relaxed again in the large cell. There is no spin–orbit coupling, dispersion term or vibrational energy. Each run's spin is collinear and fixed. Open shells with no net spin were tried only on dangling bonds in a covalent crystal, or where some moments had turned over by themselves. Holes on separate anions were mostly tried only with parallel spins, so their net spin is undecided.", "known_error": "Against 60 measured levels of pairs, most of them in Si and none a deep one in an oxide, this method's HSE06 missed by 0.09 eV on average and by at most 0.42, so close levels or spins may be in the wrong order, and 14 of the 60 came out metastable or at or beyond a band's edge. Against 18 measured binding energies HSE06 missed by 0.21 eV on average and by at most 0.74, nearly always binding too strongly. Other functionals' values weren't checked against measurements. Levels in wide-gap oxides and nitrides are probably less sure, since they move with the share of exact exchange. The large cell moved about 95% of r²SCAN's levels and bindings by 0.09 eV or less, though it tends to move a layered host's further. Searching 61 defects again, with three times the random moves, found a lower state in HSE06 for 5 of them, by 0.2 to 0.5 eV, and at 7 of 183 stable charges.", "definitions": "The two parts are nearest neighbours of their kinds of site, and an interstitial lies beside its partner or on an atom beside it. A binding energy is the separate parts' energy less the pair's, so it's positive where they attract. At a fixed charge the parts share it in the cheapest way that their counted states allow, which may leave a hole (h⁺) or an electron (e⁻) to the crystal. At a given Fermi level each has its own stable charge, and electrons come and go at that level. A neutral defect is the lowest of its neutral state and its charged ones with their carriers given to the crystal, at the band's edge or self-trapped. Each charge has the lowest sites, shape and spin that were found for it, so a level may join states on unlike sites. Levels are thermodynamic. Stable charges, structures and unlabelled values are HSE06's. A level at or just beyond an edge is of a localised state, and may lie inside the real gap, above all where HSE06's is too narrow. Another functional's values are for the same charges, from its own valence band, and may lie outside its own gap. They're left out where no such state was obtained in it, or its lowest isn't counted. A state isn't counted if a carrier has over 30% of its weight spread on the far half of the atoms, so shallow, hydrogen-like levels are missing, and such a donor or acceptor shows as charged across the gap. Nor is one in which the host breaks down at an extreme charge, by joining its anions with more holes than the parts bring or by further atoms leaving their sites, though most that have a milder charge's shape do count, as do most pairs with v_O at +2. Such states weren't searched in full. A state's energy is its cell's less the perfect cell's, with its electrons exchanged at the valence band's top and no reservoir for its atoms. Its nearest atoms are in Å from its middle. An atom's moment is the spin in its share of the cell, which can be a neighbour's dangling bond's. A small v is a vacancy.", "notes_with_values_in_HSE06_unless_they_name_another_method": ["Some of these results are doubtful; see the notes after them."], "band_gap_eV": {"HSE06": 9.58, "PBE0": 10.33, "r2SCAN": 8.55}, "binding_energies": {"at_fixed_charge": [{"reaction": "Li_Be(-1) + v_O(+2) → Li_Be–v_O(+1)", "binding_eV": {"HSE06": 1.75, "PBE0": 1.75, "r2SCAN": 1.79, "r2SCAN_in_the_large_cell": 1.77}}, {"reaction": "Li_Be(-1) + v_O(+1) → Li_Be–v_O(0)", "binding_eV": {"HSE06": 1.18, "PBE0": 1.18, "r2SCAN": 1.2, "r2SCAN_in_the_large_cell": 1.19}}, {"reaction": "Li_Be(-1) + v_O(0) → Li_Be–v_O(-1)", "binding_eV": {"HSE06": 0.29, "PBE0": 0.29, "r2SCAN": 0.31, "r2SCAN_in_the_large_cell": 0.3}}, {"reaction": "Li_Be(-1) + v_O(-2) → Li_Be–v_O(-3)", "binding_eV": {"HSE06": -1.01, "PBE0": -1.01, "r2SCAN": -0.99, "r2SCAN_in_the_large_cell": -0.89}}, {"reaction": "Li_Be(-1) + v_O(-3) → Li_Be–v_O(-4)", "binding_eV": {"HSE06": -1.33, "PBE0": -1.32, "r2SCAN": -1.3, "r2SCAN_in_the_large_cell": -1.24}}], "by_fermi_level_in_HSE06": [{"fermi_level": "the valence band's top", "reaction": "Li_Be(+1) + v_O(+2) + 2 e⁻ → Li_Be–v_O(+1)", "binding_eV": {"HSE06": 0.77}}, {"fermi_level": "mid-gap", "reaction": "Li_Be(-1) + v_O(0) → Li_Be–v_O(0) + e⁻", "binding_eV": {"HSE06": 0.48}}, {"fermi_level": "the conduction band's bottom", "reaction": "Li_Be(-1) + v_O(-4) → Li_Be–v_O(-4) + e⁻", "binding_eV": {"HSE06": -2.17}}], "between_neutral_defects_in_HSE06": {"binding_eV": {"HSE06": 4.38}, "with_their_carriers_in_the_crystal": []}}, "stable_charges_in_HSE06": [1, 0, -1, -3, -4], "charge_transition_levels": [{"transition": "(+1/0)", "above_valence_band_eV": {"HSE06": 4.59, "PBE0": 4.97, "r2SCAN": 3.71, "r2SCAN_in_the_large_cell": 3.7}, "below_conduction_band_in_HSE06_eV": 4.98}, {"transition": "(0/-1)", "above_valence_band_eV": {"HSE06": 4.97, "PBE0": 5.35, "r2SCAN": 4.23, "r2SCAN_in_the_large_cell": 4.23}, "below_conduction_band_in_HSE06_eV": 4.6}, {"transition": "(-1/-3)", "above_valence_band_eV": {"HSE06": 9.06, "PBE0": 9.45, "r2SCAN": 8.31, "r2SCAN_in_the_large_cell": 8.24}, "below_conduction_band_in_HSE06_eV": 0.52}, {"transition": "(-3/-4)", "above_valence_band_eV": {"HSE06": 9.25, "PBE0": 9.64, "r2SCAN": 8.41, "r2SCAN_in_the_large_cell": 8.54}, "below_conduction_band_in_HSE06_eV": 0.33}], "levels_of_metastable_charges_between": [{"transition": "(-1/-2)", "above_valence_band_eV": {"HSE06": 9.27, "r2SCAN": 8.44}, "below_conduction_band_in_HSE06_eV": 0.31}, {"transition": "(-2/-3)", "above_valence_band_eV": {"HSE06": 8.85, "r2SCAN": 8.17}, "below_conduction_band_in_HSE06_eV": 0.73}], "parts_alone": {"Li_Be": {"stable_charges_in_HSE06": [1, 0, -1], "charge_transition_levels": [{"transition": "(+1/0)", "above_valence_band_eV": {"HSE06": 0.1, "PBE0": 0.47, "r2SCAN": -0.18, "r2SCAN_in_the_large_cell": -0.15}, "below_conduction_band_in_HSE06_eV": 9.48}, {"transition": "(0/-1)", "above_valence_band_eV": {"HSE06": 0.88, "PBE0": 1.26, "r2SCAN": 0.36, "r2SCAN_in_the_large_cell": 0.39}, "below_conduction_band_in_HSE06_eV": 8.69}]}, "v_O": {"stable_charges_in_HSE06": [2, 1, 0, -2, -4], "charge_transition_levels": [{"transition": "(+2/+1)", "above_valence_band_eV": {"HSE06": 4.02, "PBE0": 4.4, "r2SCAN": 3.12, "r2SCAN_in_the_large_cell": 3.12}, "below_conduction_band_in_HSE06_eV": 5.55}, {"transition": "(+1/0)", "above_valence_band_eV": {"HSE06": 4.08, "PBE0": 4.46, "r2SCAN": 3.34, "r2SCAN_in_the_large_cell": 3.34}, "below_conduction_band_in_HSE06_eV": 5.49}, {"transition": "(0/-2)", "above_valence_band_eV": {"HSE06": 8.41, "PBE0": 8.8, "r2SCAN": 7.66, "r2SCAN_in_the_large_cell": 7.65}, "below_conduction_band_in_HSE06_eV": 1.17}, {"transition": "(-2/-4)", "above_valence_band_eV": {"HSE06": 8.83, "PBE0": 9.23, "r2SCAN": 8.07, "r2SCAN_in_the_large_cell": 8.05}, "below_conduction_band_in_HSE06_eV": 0.74}], "levels_of_metastable_charges_between": [{"transition": "(0/-1)", "above_valence_band_eV": {"HSE06": 8.57, "PBE0": 8.96, "r2SCAN": 7.71, "r2SCAN_in_the_large_cell": 7.71}, "below_conduction_band_in_HSE06_eV": 1.01}, {"transition": "(-1/-2)", "above_valence_band_eV": {"HSE06": 8.25, "PBE0": 8.63, "r2SCAN": 7.61, "r2SCAN_in_the_large_cell": 7.59}, "below_conduction_band_in_HSE06_eV": 1.33}, {"transition": "(-2/-3)", "above_valence_band_eV": {"HSE06": 8.93, "PBE0": 9.33, "r2SCAN": 8.11, "r2SCAN_in_the_large_cell": 8.19}, "below_conduction_band_in_HSE06_eV": 0.64}, {"transition": "(-3/-4)", "above_valence_band_eV": {"HSE06": 8.74, "PBE0": 9.13, "r2SCAN": 8.03, "r2SCAN_in_the_large_cell": 7.91}, "below_conduction_band_in_HSE06_eV": 0.84}]}}, "states": [{"method": "HSE06", "charge": 2, "stable_for_fermi_levels_eV": null, "net_spin_μB": 1, "structure": "One Li lies 0.50 Å from a 4-fold site of Be, with 3 O at 1.75 to 2.18 Å. A 4-fold site of O is empty, 1.43 Å from the Li. Of the host's other atoms, these have drawn together: Be–Be from 2.68 to 2.24 Å, Be–Be from 2.68 to 2.25 Å, Be–O from 2.72 to 1.90 Å and Be–Be from 2.68 to 2.25 Å. Its largest moments, in μB, are 0.76 on O.", "energy_eV": {"HSE06": 456.745}, "of_which_Kumagai_Oba_correction_eV": 0.782}, {"method": "HSE06", "charge": 1, "stable_for_fermi_levels_eV": [0.0, 4.59], "net_spin_μB": 0, "structure": "One Li lies on a 4-fold site of Be, with 3 O at 1.76 to 1.78 Å. A 4-fold site of O is empty, 1.72 Å from the Li.", "energy_eV": {"HSE06": 456.495}, "of_which_Kumagai_Oba_correction_eV": 0.184, "nearest_atoms": ["Li -0.71 0.41 0.27", "O -2.10 -0.50 -0.32", "O -0.61 2.07 -0.32", "O -0.61 0.36 2.05", "Be 0.70 -2.37 0.41", "Be 2.41 0.58 0.41", "Be 0.70 -0.40 -2.54"], "next_state_found": {"method": "HSE06", "higher_by_eV": {"HSE06": 0.18}, "net_spin_μB": 0, "structure": "One Li lies on a 4-fold site of Be, with 3 O at 1.75 Å. A 4-fold site of O is empty, 1.90 Å from the Li."}}, {"method": "HSE06", "charge": 0, "stable_for_fermi_levels_eV": [4.59, 4.97], "net_spin_μB": 1, "structure": "One Li lies on a 4-fold site of Be, with 3 O at 1.80 to 1.82 Å. A 4-fold site of O is empty, 1.60 Å from the Li. Its largest moments, in μB, are 0.22 on Be, 0.22 on Be, 0.19 on Be and 0.15 on Li.", "energy_eV": {"HSE06": 461.09}, "of_which_Kumagai_Oba_correction_eV": 0, "nearest_atoms": ["Li -0.66 0.38 0.25", "Be 0.66 -2.08 0.34", "Be 2.13 0.47 0.34", "O -2.15 -0.46 -0.30", "O -0.68 2.10 -0.30", "O -0.68 0.39 2.07", "Be 0.66 -0.38 -2.10"], "next_state_found": {"method": "HSE06", "higher_by_eV": {"HSE06": 0.05}, "net_spin_μB": 1, "structure": "One Li lies on a 4-fold site of Be, with 3 O at 1.79 Å. A 4-fold site of O is empty, 1.65 Å from the Li. Its largest moments, in μB, are 0.21 on Be, 0.21 on Be, 0.21 on Be and 0.14 on Li."}}, {"method": "HSE06", "charge": -1, "stable_for_fermi_levels_eV": [4.97, 9.06], "net_spin_μB": 0, "structure": "One Li lies on a 4-fold site of Be, with 3 O at 1.82 to 1.85 Å. A 4-fold site of O is empty, 1.54 Å from the Li.", "energy_eV": {"HSE06": 466.063}, "of_which_Kumagai_Oba_correction_eV": 0.312, "nearest_atoms": ["Li -0.64 0.37 0.24", "Be 1.94 0.34 0.25", "Be 0.67 -1.85 0.25", "Be 0.67 -0.39 -1.81", "O -2.18 -0.44 -0.28", "O -0.71 2.11 -0.28", "O -0.71 0.41 2.08"]}, {"method": "HSE06", "charge": -2, "stable_for_fermi_levels_eV": null, "net_spin_μB": 1, "structure": "One Li lies on a 4-fold site of Be, with 3 O at 1.83 to 1.90 Å and 1 Be at 2.32 Å. A 4-fold site of O is empty, 1.48 Å from the Li. Of the host's other atoms, these have drawn together: Be–Be from 2.68 to 2.20 Å and Be–Be from 2.68 to 2.25 Å. Of the host's other atoms, these have drawn apart: O–Be from 1.65 to 2.29 Å. Its largest moments, in μB, are 0.26 on Be, 0.15 on Be and 0.14 on Be.", "energy_eV": {"HSE06": 475.33}, "of_which_Kumagai_Oba_correction_eV": 1.063}, {"method": "HSE06", "charge": -3, "stable_for_fermi_levels_eV": [9.06, 9.25], "net_spin_μB": 0, "structure": "One Li lies on a 4-fold site of Be, with 3 O at 1.83 to 1.88 Å and 3 Be at 2.24 to 2.34 Å. A 4-fold site of O is empty, 1.50 Å from the Li. Of the host's other atoms, these have drawn together: Be–Be from 2.68 to 2.23 Å, Be–Be from 2.68 to 2.23 Å, Be–Be from 2.69 to 1.98 Å, Be–Be from 2.68 to 2.17 Å and Be–Be from 2.68 to 2.17 Å. Of the host's other atoms, these have drawn apart: O–Be from 1.65 to 2.30 Å, Be–O from 1.65 to 2.30 Å and O–Be from 1.65 to 2.59 Å.", "energy_eV": {"HSE06": 484.176}, "of_which_Kumagai_Oba_correction_eV": 2.312, "nearest_atoms": ["Li 0.00 -0.72 0.22", "Be 0.99 1.38 -0.02", "Be -0.99 1.38 -0.02", "Be 0.00 0.80 -1.93", "O -1.47 -1.69 -0.29", "O 1.47 -1.69 -0.29", "O 0.00 -0.83 2.10", "Be 0.00 0.84 1.83"], "next_state_found": {"method": "HSE06", "higher_by_eV": {"HSE06": 0.25}, "net_spin_μB": 0, "structure": "One Li lies on a 4-fold site of Be, with 3 O at 1.85 to 1.89 Å and 1 Be at 2.33 Å. A 4-fold site of O is empty, 1.46 Å from the Li. Of the host's other atoms, these have drawn together: Be–Be from 2.69 to 2.04 Å, Be–Be from 2.69 to 2.01 Å, Be–Be from 2.69 to 2.16 Å and Be–Be from 2.69 to 2.09 Å. Of the host's other atoms, these have drawn apart: O–Be from 1.64 to 2.42 Å and O–Be from 1.64 to 2.56 Å."}}, {"method": "HSE06", "charge": -4, "stable_for_fermi_levels_eV": [9.25, 9.58], "net_spin_μB": 1, "structure": "One Li lies on a 4-fold site of Be, with 4 O at 1.82 to 1.89 Å. Of the host's other atoms, these have drawn together: Be–Be from 2.68 to 2.04 Å, Be–Be from 2.68 to 2.17 Å, Be–Be from 2.68 to 2.07 Å, Be–Be from 2.68 to 2.17 Å and Be–Be from 2.68 to 2.14 Å, and 2 more pairs. Of the host's other atoms, these have drawn apart: O–Be from 1.64 to 2.33 Å, Be–O from 1.65 to 2.59 Å, Be–O from 1.65 to 2.44 Å and Be–O from 1.65 to 2.23 Å. Its largest moments, in μB, are 0.28 on Be.", "energy_eV": {"HSE06": 493.424}, "of_which_Kumagai_Oba_correction_eV": 4.015, "nearest_atoms": ["Li 0.00 0.00 0.00", "O -1.50 -0.82 -0.63", "O 1.57 -0.73 -0.57", "O 0.08 0.13 1.83", "O 0.07 1.80 -0.56", "Be -1.93 -2.39 -0.39", "Be -2.52 -3.00 1.50"], "next_state_found": {"method": "HSE06", "higher_by_eV": {"HSE06": 0.04}, "net_spin_μB": 1, "structure": "One Li lies on a 4-fold site of Be, with 4 O at 1.79 to 1.85 Å. Of the host's other atoms, these have drawn together: Be–Be from 2.68 to 2.12 Å, Be–Be from 2.72 to 2.01 Å and Be–Be from 2.68 to 2.16 Å. Of the host's other atoms, these have drawn apart: Be–O from 1.65 to 2.56 Å. Its largest moments, in μB, are 0.35 on Be."}}, {"method": "HSE06", "charge": -5, "stable_for_fermi_levels_eV": null, "net_spin_μB": 0, "structure": "One Li lies on a 4-fold site of Be, with 4 O at 1.82 to 1.90 Å and 1 Be at 2.30 Å. Of the host's other atoms, these have drawn together: Be–Be from 2.69 to 2.14 Å, Be–O from 2.72 to 1.68 Å, Be–Be from 2.72 to 2.02 Å, Be–O from 2.69 to 1.88 Å and Be–Be from 3.16 to 2.25 Å, and 3 more pairs. Of the host's other atoms, these have drawn apart: Be–O from 1.65 to 2.44 Å, Be–O from 1.65 to 2.63 Å and Be–O from 1.64 to 2.62 Å.", "energy_eV": {"HSE06": 503.116}, "of_which_Kumagai_Oba_correction_eV": 5.93}, {"method": "HSE06", "charge": -6, "stable_for_fermi_levels_eV": null, "net_spin_μB": 1, "structure": "One Li lies on a 4-fold site of Be, with 4 O at 1.78 to 1.86 Å. Of the host's other atoms, these have drawn together: Be–Be from 2.68 to 2.05 Å, Be–Be from 2.68 to 2.12 Å, Be–O from 2.72 to 1.65 Å, Be–Be from 2.68 to 2.24 Å and Be–Be from 2.69 to 2.02 Å, and 9 more pairs. Of the host's other atoms, these have drawn apart: Be–O from 1.65 to 2.41 Å, O–Be from 1.64 to 2.42 Å, Be–O from 1.65 to 2.62 Å, O–Be from 1.64 to 2.49 Å and O–Be from 1.64 to 2.78 Å, and 3 more pairs. Its largest moments, in μB, are 0.17 on Be and 0.16 on Be.", "energy_eV": {"HSE06": 513.055}, "of_which_Kumagai_Oba_correction_eV": 8.367}, {"method": "HSE06", "charge": -7, "stable_for_fermi_levels_eV": null, "net_spin_μB": 0, "structure": "One Li lies on a 4-fold site of Be, with 4 O at 1.76 to 1.85 Å. Of the host's other atoms, these have drawn together: Be–Be from 2.68 to 2.12 Å, Be–Be from 2.68 to 2.08 Å, Be–O from 2.72 to 1.66 Å, Be–Be from 2.69 to 2.02 Å and Be–Be from 2.69 to 2.15 Å, and 11 more pairs. Of the host's other atoms, these have drawn apart: Be–O from 1.65 to 2.37 Å, O–Be from 1.64 to 2.35 Å, Be–O from 1.65 to 2.58 Å, Be–O from 1.64 to 2.19 Å and O–Be from 1.64 to 2.59 Å, and 6 more pairs.", "energy_eV": {"HSE06": 522.899}, "of_which_Kumagai_Oba_correction_eV": 11.098}], "search": {"charges_tried": [-7, -6, -5, -4, -3, -2, -1, 0, 1, 2], "r2SCAN_relaxations_in_the_small_cell": 491, "r2SCAN_relaxations_in_the_main_cell": 64, "HSE06_relaxations": 40}, "host_crystal": {"lattice": "relaxed in r²SCAN", "primitive_cell_Å": ["2.6903 0.0000 0.0000", "-1.3452 2.3299 0.0000", "0.0000 0.0000 4.3696"], "atoms_Å": ["Be 0.0000 1.5532 0.0005", "Be 1.3452 0.7766 2.1854", "O 0.0000 1.5532 1.6512", "O 1.3452 0.7766 3.8360"], "static_permittivity_in_r2SCAN_xx_yy_zz": [6.7, 6.7, 7.5], "supercells": {"small": {"atoms": 104, "nearest_image_Å": 9.7}, "main": {"atoms": 224, "nearest_image_Å": 12.5, "matrix": [[-3, -5, 1], [-5, -3, -1], [4, 1, -2]], "k_point": [0.105, -0.188, -0.333]}, "large": {"atoms": 456, "nearest_image_Å": 16}}}, "notes_on_the_results": {"notes_with_values_in_HSE06_unless_they_name_another_method": ["Li_Be–v_O(-3) was, in r²SCAN, 0.27 eV lower with its parts further apart, which isn't counted.", "Li_Be–v_O(-3) was, in HSE06, 0.29 eV lower with its parts further apart, which isn't counted.", "Li_Be–v_O(-4) has more electrons than such parts usually hold, near the conduction band, so some may be the host's own.", "Li_Be–v_O(-4) has no site that counts as empty, since an atom has moved to within 1 Å of the vacancy's.", "Li_Be–v_O(-4) has a charge correction of 4.0 eV, so its energy is less sure.", "v_O(-3) has no site that counts as empty, since an atom has moved to within 1 Å of the vacancy's.", "v_O(-4) has more electrons than such parts usually hold, near the conduction band, so some may be the host's own.", "v_O(-4) has no site that counts as empty, since an atom has moved to within 1 Å of the vacancy's.", "v_O(-4) has a charge correction of 3.8 eV, so its energy is less sure.", "v_O(-4) fits a point charge poorly, so its correction may be off by 0.2 eV, by a rough estimate.", "v_O(-4) has a state in which atoms of the host have left their sites to take the further electrons, which isn't counted. It would lie under the more positive charges for a Fermi level above 8.77 eV. The state that is given lies 0.13 eV above it."]}, "run_times": ["search of many r²SCAN relaxations, four at a time, in the small cell, 14 runs (103 to 104 atoms): 364 to 1,270 s each on 16 vCPUs (AMD EPYC, Intel Xeon).", "r²SCAN relaxation, in the main cell, 69 runs: 31 to 389 s each on 8 vCPUs (AMD EPYC, Intel Xeon).", "HSE06 band edges, in the primitive cell (4 atoms): 8 s on 32 vCPUs (AMD EPYC).", "r²SCAN band edges, in the primitive cell, 2 runs (4 atoms): 6 to 8 s each on 32 vCPUs (AMD EPYC).", "HSE06 relaxation, in the main cell, 41 runs: 5 to 17 s each on one H100.", "r²SCAN relaxation, in the large cell, 6 runs: 4 to 12 s each on one H100.", "PBE0 relaxation, in the main cell, 6 runs: 5 to 8 s each on one H100.", "PBE0 band edges, in the primitive cell (4 atoms): 6 s on 32 vCPUs (AMD EPYC)."]}